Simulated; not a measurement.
{"formula": "Rb2PdF6", "space_group": "Fm-3m", "property": "point defect", "of": {"defect": "interstitial F"}, "method": {"name": "r²SCAN supercell at one k-point, searched from several starting structures in PBEsol, relaxed in VASP, given its energies by single points in our DFT code, corrected for its size, and set against HSE06's band edges", "program": "VASP 6.6.1 for the supercells' structures, with our DFT code for their energies, our DFT code for the band edges and the permittivity, our DFT code for the search for higher spins, and pydefect 0.10.1 for the correction", "known_error": "This sort of defect wasn't checked systematically, but donors' levels deeper than 0.1 eV were 0.4 eV from measured ones on average, and anion vacancies' 0.6 eV; formation energies were 0.5 eV off for Schottky and Frenkel pairs, nearly all in halides, and a like calculation of neutral oxygen vacancies was 0.8 eV off. All those tests but the oxygen vacancies' had VASP's energies for the supercells, and not our DFT code's. For those energies the cells weren't relaxed again in our DFT code, which would usually change the energies only slightly. A capture's relaxation and emission peak are more sensitive to that."}, "notes": ["Charges from +1 to −1 were calculated, in a supercell of 54 atoms whose images lie 10.5 Å apart. There, at one mean-value k-point, away from Γ, VASP relaxed ten defect structures with PBEsol, and then, with r²SCAN, the best at each charge that the defect held. A relaxation stops, often at its first step in the second functional, once it is predicted to gain under 4 meV more in the first or 8 meV in the second, and that gain is counted. One that runs out of steps may have up to 50 meV left. The size correction (after Kumagai and Oba) uses a static permittivity of 4.9.", "F₂ is taken as no richer than at 1000 K and 1 bar, and all else is at 0 K.", "The remaining notes are on the crystal's structure and ground state.", "In our tests on compounds of Rh, Ir, Pd, Pt or Au with oxygen or a halogen, the gap in r²SCAN was typically 30 to 50% narrower than HSE06's, which may itself be too wide."], "caution": "Some of these results are doubtful; see the notes after them.", "values": {"host_band_gap_eV": 4.61, "stable_charges": null, "transition_levels": [{"charges": "+1/0", "above_valence_band_eV": null, "below_conduction_band_eV": null}, {"charges": "0/-1", "above_valence_band_eV": 2.98, "below_conduction_band_eV": 1.63}], "formation_energy_with_fermi_level_at_valence_band_top_eV": {"+1": null, "0": 1.83, "-1": 4.82}, "formation_energy_with_fermi_level_in_mid_gap_eV": 1.83, "growth_for_these_energies": {"favours_the_defect": "most", "chemical_potentials_from_elements_at_0_K_eV": {"F": -1.09}, "in_equilibrium_with": ["F₂ gas at 1000 K and 1 bar"]}, "opposite_growth": {"chemical_potentials_from_elements_at_0_K_eV": {"F": -2.21}, "in_equilibrium_with": ["solid Rb₂PdF₄ from OQMD"], "adds_to_formation_energy_eV": 1.12}, "unpaired_electrons": {"+1": null, "0": 1, "-1": 0}, "capture_of_a_carrier": {"charge_before": -1, "captures": "hole", "zero_phonon_line_eV": 2.98, "relaxation_energy_eV": 0.64, "mean_phonon_energy_meV": null, "huang_rhys_factor": null, "classical_barrier_to_nonradiative_capture_eV": null, "emission_peak_if_radiative_eV": 2.34, "emission_width_at_300_K_eV": 0.45}}, "structure": {"cell": {"a": 8.538}, "sites": [["Rb", "8c", 0.25, 0.25, 0.25], ["Pd", "4a", 0, 0, 0], ["F", "24e", 0.2246, 0, 0]], "relaxed_in": "r²SCAN", "starting_structure": "a calculated one from the Materials Project"}, "ground_state": {"method": "r²SCAN", "program": "our DFT code", "energy_above_hull_meV_per_atom": 0, "magnetic_order": "none"}, "notes_on_the_results": {"notes": ["Aligned by the mean electrostatic potential, HSE06's valence-band top lies 1.32 eV below r²SCAN's, and its conduction-band bottom 0.54 eV above r²SCAN's, whose gap is 2.75 eV with the supercell's settings. Unless it is said below, a deep level stays put while those edges move, so its depth changes by that edge's shift.", "The formation energies and levels are from single points in our DFT code with r²SCAN, at the same k-point, on the structures that VASP relaxed: the perfect cell's and the defect's at charges of +1, 0 and −1. The elements' energies are our DFT code's too, as the chemical potentials are. The structures, the spins, the orbitals that decide which states count and the relaxation that follows a capture are VASP's. So are r²SCAN's own gap and band edges above, and the energy by which the perfect crystal traps a carrier, which therefore compares only roughly with the energies here.", "At a charge of −1, it has 6 F at 2.43 to 2.47 Å. At a charge of 0, with one unpaired electron and 69% of the atoms' spin on one F, it has 2 F at 2.06 Å. At a charge of +1, it has 2 F at 1.82 to 1.88 Å.", "From its element at 0 K, whatever else that would form, it costs 1.09 eV less.", "Where a closed shell's last filled and first empty orbitals lay close in energy and were at least partly localised, our DFT code relaxed it in r²SCAN both without spin and as a triplet. For the charge of +1, where they lay 0.06 eV apart, the triplet puts a hole into the valence band, and so isn't counted as a state of the defect; its total energy is 0.32 eV lower than the closed shell's. With the true, wider gap the defect might hold such a triplet, so the spin at +1 is unsure in r²SCAN. No state with opposed spins and no net moment was sought.", "For the charge of +1 the higher spin is passed over only for how its spread carriers are counted. With the true, wider gap the defect might hold them otherwise than in r²SCAN, and that spin might then be the lower. So the energy at a charge of +1 turns on that, and isn't settled. That leaves the list of stable charges and the level (+1/0) unsettled.", "At a charge of −1 the defect can capture a hole from the valence-band top, which frees 2.98 eV. The atoms then rearrange, by 20.6 amu^½ Å in mass-weighted distance, and give 0.64 eV to phonons, so the emission peaks at 2.34 eV. Of that relaxation, 0.30 eV is the correction for the cell's size, mostly for the ions' polarisation beyond it. The motion and its forces are only those within the cell. An atom moves by 1.5 Å or more, so that distance is too long if a like site lies nearer. By the forces that set off that motion, the phonons' mean energy is 27 meV, and so the Huang–Rhys factor is 24. That makes the band 0.31 eV wide at half its height in the cold, and 0.45 eV at 300 K. The two states' parabolas cross 2.1 eV up, which is the classical barrier to capture without light. Any error in HSE06's gap passes into these energies. One pair of parabolas doesn't describe so long a move, so the phonons' energy, the Huang–Rhys factor and the barrier can't be trusted. The hole is taken from its band's edge, though by this method it first traps itself in this crystal, by 0.88 eV, which would lower the zero-phonon line by as much. In our tests in GaN, this method's emission peaks were 0.15 to 0.9 eV too low.", "This method gives each carrier all of its band edge's move from r²SCAN to HSE06, or none of it, though a carrier may really take a part. Carriers that several atoms near the defect share are given none, which may leave the calculated state too low at a charge of +1. So the energy at a charge of +1 turns on that, and isn't settled. That leaves the same results unsettled.", "These numbers aren't settled, and are only for information. The charges that came out stable are +1, 0 and −1. With the Fermi level at the valence-band top, the formation energy came out at 1.25 eV at a charge of +1. Counted from the valence-band top, the runs put the level (+1/0) at 0.58 eV.", "By this method, the last hole at a charge of +1 is bound hardly more deeply, if at all, than one that traps itself in the perfect crystal, which gains 0.88 eV with its self-interaction avoided. So it may belong or pass to the host, and that charge may not be stable. Each charge's spin was chosen at a k-point that splits degenerate levels, and in PBEsol unless another came close there or a triplet was run as above, so a higher one may be the true one. Only its likeliest places were calculated, so a lower one may have been missed. Only the nearest neighbours are listed, so longer bonds may be left out. In such a compound of Pd, HSE06's gap may be too wide as well as too narrow, and the levels' depths err with it. The edges' error also passes into the formation energies of charged states, and of those with a shallow or localised carrier.", "Another form of this crystal is 2 meV per atom lower, so this one may be unstable to a distortion that this supercell can't hold."]}, "run_times": {"this_property": ["Our DFT code, r²SCAN single point (9 atoms, 4×4×4 k-mesh): 6 s on 4 vCPUs (AMD EPYC).", "Our DFT code, HSE06 single point (9 atoms, 4×4×4 k-mesh): 11 s on 16 vCPUs (AMD EPYC).", "Our DFT code, r²SCAN single point with band energies (9 atoms, 5×5×5 k-mesh, bands at 4 k-points): 7 s on 4 vCPUs (AMD EPYC).", "Our DFT code, r²SCAN DFPT Γ-point phonons, permittivity and Born charges with their ground state (9 atoms, 5×5×5 k-mesh, further k-points of its own for the field's response): 17 s on 16 vCPUs (AMD EPYC).", "pydefect, finite-size charge corrections, 12 runs: 2 to 3 s each on 4 vCPUs, summing to 25 s.", "Our DFT code, r²SCAN relaxation of a supercell's atoms, to compare its spins, 2 runs (55 atoms, 1 k-point): 82 s (3 steps) and 3.0 min (spin-polarised, 6 steps) on 4 vCPUs.", "Our DFT code, r²SCAN single point, 4 runs (1 k-point): from 1.8 min to 2.8 min (both of those: 55 atoms, charged cell) on 4 vCPUs (Intel Xeon), summing to 8.7 min.", "Its runs, timed or not, include those on the perfect crystal, and any on an element, but not those behind its hull of competing phases."]}}